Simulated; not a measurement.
{"material": "amorphous Ge₉Se₅₄Te₃₇", "family": "selector and phase-change alloys", "design": {"base": "Se", "second": "Te", "second_percent": 37, "third": "Ge", "third_percent": 9, "fourth": null, "fourth_percent": 0}, "nominal_atomic_percent": {"Ge": 9.0, "Se": 54.0, "Te": 37.0}, "method": "One cell of this glass, which learned potentials quenched from the melt and DFT then relaxed. One cell's values scatter about the glass's. The melts were cooled under a load, which was chosen to bring six trial glasses near their measured densities. So fast a quench leaves more disorder than a real glass has, and the composition may really crystallise or unmix. VASP then calculated the cells in r²SCAN+rVV10 at one k-point, without spin. A cell counts as relaxed if no force is over 0.15 eV/Å. A learned potential proposes how the ions follow a strain or a field, and directions in which it slides are pinned. That can leave one cell's modulus a fifth too high. The moduli are Voigt's averages, an upper bound. Neighbours are counted within 0.4 Å of the sum of their covalent radii but not across four-membered rings, and their means are over the atoms. The mean bond length averages each kind of bond's median. The formation energy is from the elements' crystals and molecules, whose runs had their own cutoff and k-meshes, with no correction. The electrons' responses are plain r²SCAN's. The spectrum is of independent electrons on a finer mesh, with the empty bands raised by HSE06's shift. Tauc's line is fitted where α is 100,000 to 400,000 per cm. The index is at 1550 nm, from that spectrum alone. The index leaves out the defects' absorption, below the Tauc gap or under 0.25 eV in r²SCAN. A nearly gapless cell's index can be a fifth from the others'.", "check_against_measurements": {"summary": "Against measurements on chalcogenide films and glasses, this method's mean error, and its root-mean-square error in a change, were: density 3% low and 4% (32 cases, and 1 with no value); Young's modulus 14% low and 20% (32 cases); index 7% high and 11% (18 cases); dielectric constant κ 4% high and 24% (8 cases, and 2 with no value); Tauc gap 22% low and 29% (27 cases). Over amorphous materials of all sorts, they were 1% high and 2% for 50 bond lengths, and 1% high and 13% for 53 coordination numbers. Between like materials the Tauc gap did no better than predicting no change. There were too few cases to judge dielectric constant κ. No formation energy or thermal conductivity was compared.", "properties": {"density": {"bar": "met", "least_change_taken_as_resolved": "10%"}, "Young's modulus": {"bar": "missed, with an error in a change of 20%, against a bar of 13% and 44% for predicting no change", "least_change_taken_as_resolved": "22%"}, "refractive index": {"bar": "missed, with an error in a change of 11%, against a bar of 3.5% and 22% for predicting no change", "least_change_taken_as_resolved": "13%"}, "mean bond length": {"bar": "missed, with an error in a change of 2.7% among films, against a bar of 2% and 22% for predicting no change", "least_change_taken_as_resolved": "4%"}, "mean coordination number": {"bar": "missed, with an error in a change of 13% (15% among films), against a bar of 10% and 69% for predicting no change", "least_change_taken_as_resolved": "17%"}}, "failed": {"Tauc gap, between like materials": "an error in a change of 29%, against a bar of 9% and 24% for predicting no change"}}, "atoms_in_the_cell": {"Ge": 9, "Se": 54, "Te": 37}, "density_g_per_cm3": 4.976, "youngs_modulus_gpa": 19.353, "mean_coordination": 2.36, "mean_bond_length_angstrom": 2.562, "formation_energy_ev_per_atom": 0.014, "bulk_modulus_gpa": 14.787, "shear_modulus_gpa": 7.549, "failures": [], "structure_from_the_learned_potential": {"cubic_cell_side_angstrom": 14.778, "positions_angstrom": {"Ge": [[7.088, 14.026, 0.536], [13.647, 12.515, 2.683], [3.476, 12.364, 6.3], [5.816, 2.482, 1.365], [11.927, 2.866, 2.177], [3.467, 2.963, 12.245], [13.228, 9.536, 3.322], [12.351, 9.575, 6.786], [13.7, 0.594, 4.566]], "Se": [[9.89, 6.118, 4.652], [13.596, 0.267, 6.891], [12.113, 5.071, 1.354], [12.506, 1.334, 0.397], [9.693, 2.263, 2.58], [2.562, 12.453, 9.683], [6.307, 1.408, 3.429], [1.37, 3.395, 11.14], [4.013, 4.954, 13.444], [11.373, 11.463, 12.559], [4.509, 14.543, 6.192], [5.181, 11.041, 7.359], [11.199, 12.446, 8.774], [3.375, 11.904, 3.968], [3.464, 2.131, 1.055], [12.571, 11.955, 6.949], [13.289, 2.917, 4.11], [7.176, 7.541, 7.26], [12.71, 10.807, 1.351], [0.078, 9.195, 10.45], [1.1, 14.751, 3.772], [7.548, 6.579, 13.531], [8.655, 10.259, 0.664], [14.492, 8.563, 6.829], [7.694, 8.075, 9.574], [3.457, 6.039, 2.939], [11.122, 8.558, 8.521], [1.492, 12.099, 7.602], [3.35, 1.078, 13.755], [1.755, 5.331, 6.255], [0.873, 4.054, 0.094], [6.61, 4.679, 1.509], [11.583, 3.57, 6.994], [6.912, 1.434, 14.296], [9.408, 13.641, 0.558], [0.448, 13.926, 1.627], [14.617, 11.157, 4.394], [4.959, 2.587, 10.379], [6.891, 2.086, 7.064], [5.938, 13.995, 2.629], [8.219, 0.661, 10.833], [11.332, 9.09, 4.667], [11.349, 5.644, 12.324], [12.031, 13.99, 3.602], [7.603, 4.306, 7.447], [2.726, 1.314, 6.062], [5.815, 12.511, 14.018], [4.151, 8.31, 14.507], [2.165, 11.401, 13.793], [3.983, 8.587, 10.523], [14.236, 7.429, 2.992], [14.068, 9.032, 12.669], [7.993, 11.927, 12.176], [8.833, 0.765, 6.897]], "Te": [[14.45, 2.761, 13.05], [13.253, 6.252, 6.808], [14.194, 2.637, 7.716], [13.782, 5.579, 9.481], [3.232, 9.34, 3.69], [5.623, 4.883, 3.946], [11.426, 8.79, 12.499], [9.143, 10.149, 9.03], [12.445, 1.517, 10.223], [1.338, 7.016, 10.039], [8.58, 3.973, 5.023], [8.26, 7.332, 3.023], [4.694, 7.524, 7.008], [10.476, 0.209, 11.893], [7.642, 9.799, 4.501], [7.195, 3.509, 11.228], [12.997, 12.216, 10.782], [1.503, 14.487, 10.793], [9.927, 1.558, 14.682], [1.654, 4.518, 3.823], [0.3, 12.989, 13.003], [5.35, 9.15, 1.915], [6.251, 11.831, 10.324], [3.554, 12.766, 0.693], [1.141, 7.925, 1.079], [7.938, 9.213, 12.591], [0.103, 6.394, 13.848], [10.21, 4.868, 14.368], [4.887, 9.866, 12.415], [9.031, 11.609, 2.87], [5.798, 5.922, 11.857], [2.174, 1.865, 8.545], [10.089, 8.175, 0.964], [7.873, 13.815, 8.644], [4.195, 4.759, 6.928], [6.963, 12.401, 6.138], [10.797, 3.598, 9.401]]}}, "structure_relaxed_by_dft": {"cubic_cell_side_angstrom": 14.762, "positions_angstrom": {"Ge": [[7.005, 13.906, 0.715], [13.672, 12.542, 2.602], [3.98, 12.091, 6.471], [5.605, 2.37, 1.439], [11.78, 2.904, 1.997], [3.558, 2.963, 12.175], [12.885, 9.666, 3.406], [12.606, 9.781, 6.898], [13.788, 0.777, 4.322]], "Se": [[10.213, 5.903, 4.475], [13.793, 0.46, 6.668], [11.571, 5.038, 0.878], [12.366, 1.419, 0.196], [9.655, 2.13, 2.643], [2.454, 12.279, 9.883], [6.184, 1.382, 3.519], [1.55, 3.577, 10.964], [4.203, 4.846, 13.48], [11.15, 11.671, 12.565], [4.935, 14.299, 6.518], [5.693, 10.599, 7.235], [11.13, 12.598, 8.558], [3.387, 11.679, 4.216], [3.254, 2.157, 1.026], [12.991, 12.115, 7.194], [13.418, 3.09, 3.695], [7.596, 7.15, 7.088], [12.394, 10.935, 1.414], [0.152, 9.348, 10.61], [1.177, 14.728, 3.63], [7.005, 7.371, 13.267], [8.536, 10.033, 0.433], [14.638, 8.597, 6.738], [7.852, 8.084, 9.265], [3.373, 5.96, 3.237], [11.567, 8.864, 8.832], [1.891, 11.929, 7.618], [3.129, 1.129, 13.689], [2.082, 5.592, 6.934], [0.543, 4.047, 0.037], [6.453, 4.549, 1.593], [11.771, 3.552, 6.816], [6.703, 1.261, 14.366], [9.307, 13.452, 0.609], [0.514, 13.934, 1.489], [14.67, 11.061, 4.182], [5.238, 2.432, 10.573], [7.285, 1.993, 7.07], [5.874, 13.926, 2.822], [8.175, 0.86, 11.009], [11.128, 9.537, 5.02], [10.12, 4.974, 11.927], [12.111, 14.08, 3.534], [7.905, 4.315, 7.498], [3.091, 0.945, 6.083], [5.882, 12.076, 14.481], [3.28, 8.632, 14.632], [2.358, 10.871, 13.962], [4.134, 8.8, 9.859], [13.44, 7.41, 3.031], [14.139, 9.343, 12.843], [7.811, 12.46, 11.726], [9.179, 0.557, 7.105]], "Te": [[14.401, 2.99, 12.676], [13.345, 6.334, 6.702], [14.301, 2.776, 7.618], [13.521, 5.785, 9.479], [3.256, 9.081, 4.013], [5.749, 5.171, 4.066], [11.587, 9.106, 12.617], [9.455, 10.241, 8.754], [12.481, 1.557, 10.069], [1.124, 7.034, 10.164], [8.735, 3.879, 5.004], [8.668, 7.01, 2.74], [5.031, 6.879, 6.831], [10.514, 0.337, 11.813], [7.415, 9.114, 4.096], [7.578, 3.696, 11.374], [12.927, 12.464, 10.919], [1.371, 14.479, 10.825], [9.788, 1.358, 14.663], [1.804, 4.534, 4.63], [0.168, 13.116, 12.894], [4.937, 8.93, 1.831], [5.45, 12.772, 10.638], [3.509, 12.506, 0.727], [0.75, 7.827, 1.467], [7.828, 9.814, 11.881], [14.723, 6.466, 13.986], [9.429, 4.466, 14.301], [4.899, 10.154, 11.69], [8.691, 11.171, 2.731], [5.722, 5.953, 11.687], [2.367, 1.829, 8.395], [10.385, 8.251, 0.709], [8.018, 13.719, 8.733], [4.072, 4.431, 8.153], [7.5, 12.173, 6.336], [10.669, 3.512, 9.157]]}}, "run_times": ["melt and quench on a learned NEP in LAMMPS, and an anneal on PET-MAD-S 1.6, 6 runs (100 atoms): 1,211 to 1,573 s each on 4 vCPUs (AMD EPYC).", "r²SCAN+rVV10 relaxation in VASP, 6 runs (100 atoms): 981 to 2,690 s each on 16 vCPUs (AMD EPYC, Intel Xeon).", "r²SCAN response to a field in VASP, 2 runs (100 atoms): 2,216 to 6,080 s each on 16 vCPUs (AMD EPYC).", "r²SCAN+rVV10 force constants in VASP, 2 runs (100 atoms): 659 to 1,029 s each on 16 vCPUs (AMD EPYC).", "r²SCAN+rVV10 elastic constants in VASP, 6 runs (100 atoms): 1,220 to 2,190 s each on 16 vCPUs (AMD EPYC).", "HSE06 levels in VASP, 4 runs (100 atoms): 257 to 390 s each on 16 vCPUs (AMD EPYC).", "r²SCAN optical spectrum in VASP, 4 runs (100 atoms): 965 to 1,209 s each on 16 vCPUs (AMD EPYC).", "r²SCAN response to a field in VASP, with no result, 2 runs: 114 to 139 s each on 16 vCPUs (AMD EPYC)."]}